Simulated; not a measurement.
{"formula": "Sr4Sn2Bi5", "space_group": "P2/m", "property": "plasma frequency and Fermi velocity", "method": {"name": "r²SCAN+rVV10", "program": "The DFT code and BoltzTraP2 26.3.1", "known_error": "In our tests on 28 metals, its plasma frequencies missed the measured ones by 13% in the median and were mostly too high, most of all in the magnets Fe and FeSn, at 1.7 and 2.6 times the measured."}, "notes": ["BoltzTraP2 interpolated the bands from 2997 irreducible k-points. The sums over the Fermi surface are at 300 K, without spin–orbit coupling. The plasma frequency is Drude's, unscreened. All electrons are taken to have one mean free path λ, which isn't calculated. Correlations that make electrons heavier are left out."], "structure": {"cell": {"a": 8.286, "b": 4.755, "c": 9.645, "beta": 96.72}, "sites": [["Sr", "2m", 0.2591, 0, 0.586], ["Sr", "2m", 0.2791, 0, 0.1151], ["Sn", "2n", 0.4106, 0.5, 0.3652], ["Bi", "1b", 0, 0.5, 0], ["Bi", "2n", 0.0346, 0.5, 0.3355], ["Bi", "2n", 0.3526, 0.5, 0.8549]], "relaxed_in": "r²SCAN+rVV10", "starting_structure": "a calculated one from the Alexandria database"}, "values": {"plasma_frequency_eV": 3.92, "rms_fermi_velocity_1e5_m_per_s": 6.84, "resistivity_times_mean_free_path_1e-16_ohm_m2": 23.5, "lowest_plasma_frequency_eV": 3.38, "highest_plasma_frequency_eV": 4.43, "resistivity_times_mean_free_path_along_best_axis_1e-16_ohm_m2": 21.7, "resistivity_times_mean_free_path_along_worst_axis_1e-16_ohm_m2": 25.6}, "ground_state": {"method": "r²SCAN+rVV10", "program": "dft", "energy_above_hull_meV_per_atom": 54, "magnetic_order": "none"}, "notes_on_the_results": {"notes": ["The plasma frequency is 4.43 eV at 4° from c, 3.88 at 4° from the normal to the bc plane and 3.38 along b, with a root mean square of 3.92. On their own k-mesh, these sums have 0.43 states per eV and atom at the Fermi level.", "The resistivity times λ is 21.7 × 10⁻¹⁶ Ω m² at 5° from c, 23.5 at 5° from the normal to the bc plane and 25.6 along b, with a harmonic mean of 23.5."]}, "run_times": {"this_property": ["r²SCAN+rVV10 single point with band energies, 10 runs (11 atoms, 120 k-points): from 15 s (bands at 63 k-points) to 84 s (bands at 1,499 k-points) on 16 vCPUs (AMD EPYC), summing to 7.2 min.", "BoltzTraP2, band interpolation and Boltzmann transport, 5 runs (11 atoms): from 4 s (7 bands, 63 irreducible k-points) to 41 s (7 bands, 2,997 irreducible k-points) on 4 vCPUs, summing to 73 s.", "Together these used 2.0 vCPU-hours."]}}